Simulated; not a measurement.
{"formula": "CaBiSe2F", "space_group": "P4/nmm", "property": "band gap", "method": {"name": "HSE06, without phonons or spin–orbit coupling, but for the values that name the coupling", "program": "dft", "known_error": "In our tests on 56 compounds of Tl, Pb or Bi, HSE06 without spin–orbit coupling missed the measured gap by 0.5 eV on average, and was usually too wide."}, "notes": ["HSE06's band edges were sought on its k-mesh, at points where the ground state's bands lie at or near their edges, and where its own levels pointed to a narrower gap. So a place that symmetry doesn't fix is usually taken from those bands, and is only rough.", "The change that spin–orbit coupling makes to the gap is from HSE06 made self-consistent with it.", "The gap with the coupling is the one to compare with measurement.", "In our tests on 16 gaps under 4 eV, HSE06 with the coupling was 0.2 eV narrower than measured on average, and it can be 1 eV narrower in an ionic crystal.", "Coordinates of k are in the reciprocal axes of the conventional cell.", "The remaining notes are on the crystal's structure and ground state.", "The ground state's two gaps alone don't show whether spin–orbit coupling has inverted the bands."], "caution": "Some of these results are doubtful; see the notes after them.", "structure": {"origin_choice": 2, "cell": {"a": 4.04, "c": 14.39}, "sites": [["Ca", "2c", 0.25, 0.25, 0.0877], ["Bi", "2c", 0.25, 0.25, 0.64], ["Se", "2c", 0.25, 0.25, 0.398], ["Se", "2c", 0.25, 0.25, 0.8228], ["F", "2a", 0.75, 0.25, 0]], "relaxed_in": "r²SCAN+rVV10", "starting_structure": "a calculated one from the Alexandria database"}, "values": {"band_gap_eV": 0.99, "gap_type": "indirect, but nearly direct", "valence_top_at": "near k = (0.47, 0, 0.5)", "conduction_bottom_at": "near k = (0.46, 0, 0)", "least_direct_gap_eV": 1.0, "least_direct_gap_at": "near k = (0.46, 0, 0)", "band_gap_with_spin_orbit_eV": 0.41, "gap_type_with_spin_orbit": "direct, or nearly so", "least_direct_gap_with_spin_orbit_eV": 0.41}, "ground_state": {"method": "r²SCAN+rVV10", "program": "dft", "energy_above_hull_meV_per_atom": 48, "band_gap_eV": 0.84, "band_gap_with_spin_orbit_eV": 0.32, "magnetic_order": "none"}, "notes_on_the_results": {"notes": ["At their nearest, the two edges' k-points lie 0.22 Å⁻¹ apart.", "In so narrow a gap the coupling may have inverted the bands, which this calculation doesn't check."]}, "run_times": {"this_property": ["HSE06 single point with band energies, 2 runs (10 atoms, bands at 6 k-points): 31 s (50 k-points) and 36 s (98 k-points) on 16 vCPUs (AMD EPYC).", "HSE06+SOC single point with band energies (10 atoms, 50 k-points, bands at 3 k-points): 1.7 min on 32 vCPUs (AMD EPYC).", "Together these used 72 vCPU-minutes."]}}